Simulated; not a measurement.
{"formula": "Ni31Si12", "space_group": "P321", "property": "surface energy and work function", "of": {"face": "(0 0 0 1)", "terminations": ["3 Ni, with Ni at 0.36 Å beneath it as cut", "3 Ni, with Si at 0.15 Å beneath it as cut"]}, "method": {"name": "r²SCAN on a slab", "program": "dft", "known_error": "In our r²SCAN tests, work functions were 0.2 eV too low on average and up to 0.7 (37 faces of 16 crystals), and five elements' mean surface energies within 21% of measurement; compounds' are untested."}, "notes": ["The slab has no spin, so any moment that Ni would take up at the face is left out.", "The surface stress is rough: in our test on one face of a metal, it went from 0.8 to 1.9 N/m with the mesh and the thickness.", "The cut breaks 39.8 Ni–Ni (2.44 to 2.67 Å) and 29.2 Ni–Si (2.38 to 2.63 Å) bonds per nm², for the two new faces together.", "The slab's two sides differ, so its energy and stress are their means, and any pair of numbers is in the order of the terminations.", "The slab is bare and stoichiometric. A learned potential (PET-OMat) chose its cut and starting positions, from which r²SCAN relaxed it, with its middle held. A reconstruction may have been missed, and no other thickness was tried."], "values": {"mean_surface_energy_J_per_m2": 2.11, "work_function_eV": [4.45, 4.81], "mean_tensile_surface_stress_averaged_over_directions_N_per_m": 1.4, "outer_atoms_move_out_from_slab_middle_A": [{"Ni": -0.07}, {"Ni": -0.08}]}, "structure": {"cell": {"a": 6.596, "c": 12.156}, "sites": [["Ni", "1a", 0, 0, 0], ["Ni", "2c", 0, 0, 0.4028], ["Ni", "2d", "1/3", "2/3", 0.0669], ["Ni", "2d", "1/3", "2/3", 0.573], ["Ni", "6g", 0.0335, 0.3577, 0.1949], ["Ni", "6g", 0.0364, 0.7022, 0.6979], ["Ni", "6g", 0.0604, 0.6921, 0.9036], ["Ni", "6g", 0.0792, 0.4127, 0.4047], ["Si", "2c", 0, 0, 0.207], ["Si", "2d", "1/3", "2/3", 0.2734], ["Si", "2d", "1/3", "2/3", 0.7748], ["Si", "3e", 0.3509, 0, 0], ["Si", "3f", 0.682, 0, 0.5]], "relaxed_in": "r²SCAN", "starting_structure": "a measured one from the Crystallography Open Database", "slab": {"atoms": 43, "thickness_A": 12.2, "surface_cell": {"a": 6.6, "b": 6.6, "gamma": 120.0}}}, "ground_state": {"method": "r²SCAN", "program": "dft", "energy_above_hull_meV_per_atom": 2, "magnetic_order": "none"}, "run_times": {"this_property": ["The learned potential PET-OMat, first guess at the structure, which DFT may not use (43 atoms): 10 s on 4 vCPUs (AMD EPYC).", "The learned potential PET-OMat, screening and relaxations of candidate slabs, 4 runs: from 57 s (at most 112 atoms, 1 face) to 4.1 min (at most 141 atoms, 2 faces) on 16 vCPUs, summing to 12 min.", "r²SCAN relaxation in a fixed cell, 5 runs (cell with vacuum): from 38 s (43 atoms, 36 k-points, 5 steps) to 4.3 min (86 atoms, 18 k-points, 5 steps) on 16 vCPUs (AMD EPYC), summing to 14 min.", "r²SCAN single point, 8 runs: from 44 s (43 atoms, 81 k-points, cell with vacuum) to 5.4 min (43 atoms, 540 k-points) on 16 vCPUs (AMD EPYC), summing to 27 min.", "Together these used 14 vCPU-hours.", "These runs were for 5 cuts of its faces together."]}}